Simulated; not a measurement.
{"series": "Ag in place of Al at the grain boundaries of NiAl (CsCl type)", "what_changes": "the boundary", "about": "These values are gathered from the members' own records, and the series may have further members that aren't given here. A pair of members is compared in the methods that have both. The methods disagree on it if two put it in opposite orders, each by more than any stated margin, and it's otherwise too close to tell if one is within that margin. Signs are counted likewise. A percentage is null where the mean size is within the margin. Agreement between methods doesn't show that they're right.", "quantities": [{"quantity": "segregation energy, in eV: the guest's lowest form at the boundary less its lowest in the bulk, so negative where it's bound", "methods_and_checks": ["r²SCAN relaxations, from a learned potential's search, with the other methods as single points on those structures, scaled to their own lattices. They're at 0 K, with one guest in a small periodic cell. A guest is kept to its named sort of site, in the bulk too, though it may prefer another. In our tests on 6 cases in conducting compounds, twice the area moved the lowest segregation energy by 0.03 eV on average (3% of the mean size, and at most 0.05 eV), and the change in the work of separation by 0.02 eV on average (2% of the mean size, and at most 0.03 eV). Harder searches on other potentials found a form over 0.05 eV lower, in the bulk or at the boundary, in 1 of 20 random cases, and on the faces in 1 of 20. The wider cells were of NiAl, RuAl and TiN, the searches were in those, ZrN and TaN, and neither had a silicide or an antisite. Too few measurements could be compared to pass or fail our segregation energies in conducting compounds. Against the only one, a loosely measured free energy in NiAl, r²SCAN bound the guest too strongly, by 438% of the measured size."], "members": [{"member": "Σ3 (112)[1-10] symmetric tilt boundary", "r²SCAN": -0.4, "PBEsol": -0.38, "RPBE": -0.35}, {"member": "Σ3 (111)[1-10] symmetric tilt boundary", "r²SCAN": -0.39, "PBEsol": -0.33, "RPBE": -0.35}, {"member": "Σ5 (310)[001] symmetric tilt boundary", "r²SCAN": -0.7, "PBEsol": -0.66, "RPBE": -0.61}], "agreement": {"margin": 0.05, "all methods": {"on_each_member's_sign": {"agree": 3, "disagree": 0}, "on_each_pair's_order": {"agree": 2, "disagree": 0, "too_close_to_tell": 1}}, "PBEsol against r²SCAN": {"on_each_member's_sign": {"agree": 3, "disagree": 0}, "on_each_pair's_order": {"agree": 2, "disagree": 0, "too_close_to_tell": 1}, "mean_difference": 0.04, "mean_absolute_difference_as_percent_of_the_mean_size": 8.1, "mean_absolute_difference_in_changes_between_members_as_percent_of_their_mean_size": 12.9}, "RPBE against r²SCAN": {"on_each_member's_sign": {"agree": 3, "disagree": 0}, "on_each_pair's_order": {"agree": 2, "disagree": 0, "too_close_to_tell": 1}, "mean_difference": 0.06, "mean_absolute_difference_as_percent_of_the_mean_size": 12.1, "mean_absolute_difference_in_changes_between_members_as_percent_of_their_mean_size": 16.1}}}, {"quantity": "change in the ideal work of separation, in eV for each guest, when the boundary is parted into two free faces, with the guest in its lowest form on or just under either face", "methods_and_checks": ["r²SCAN relaxations, from a learned potential's search, with the other methods as single points on those structures, scaled to their own lattices. They're at 0 K, with one guest in a small periodic cell. A guest is kept to its named sort of site, in the bulk too, though it may prefer another. In our tests on 6 cases in conducting compounds, twice the area moved the lowest segregation energy by 0.03 eV on average (3% of the mean size, and at most 0.05 eV), and the change in the work of separation by 0.02 eV on average (2% of the mean size, and at most 0.03 eV). Harder searches on other potentials found a form over 0.05 eV lower, in the bulk or at the boundary, in 1 of 20 random cases, and on the faces in 1 of 20. The wider cells were of NiAl, RuAl and TiN, the searches were in those, ZrN and TaN, and neither had a silicide or an antisite. Too few measurements could be compared to pass or fail our changes to cohesion in conducting compounds. r²SCAN had the right sign for 0 of 2 guests that mechanical tests find to strengthen NiAl's boundaries, or for 2 of 2 with the guest left where the cut finds it. No other compound was checked."], "members": [{"member": "Σ3 (112)[1-10] symmetric tilt boundary", "r²SCAN": -0.51, "PBEsol": -0.33, "RPBE": -0.59}, {"member": "Σ3 (111)[1-10] symmetric tilt boundary", "note": "So its faces are metastable, and the value of a guest that disturbs them is unsure by up to about 0.7 eV.", "r²SCAN": -0.62, "PBEsol": -0.45, "RPBE": -0.72}, {"member": "Σ5 (310)[001] symmetric tilt boundary", "note": "In r²SCAN, on the faces, the cell without the guest is magnetic, which may be an artefact.", "r²SCAN": -0.47, "PBEsol": -0.33, "RPBE": -0.61}], "agreement": {"margin": 0.05, "all methods": {"on_each_member's_sign": {"agree": 3, "disagree": 0}, "on_each_pair's_order": {"agree": 2, "disagree": 0, "too_close_to_tell": 1}}, "PBEsol against r²SCAN": {"on_each_member's_sign": {"agree": 3, "disagree": 0}, "on_each_pair's_order": {"agree": 2, "disagree": 0, "too_close_to_tell": 1}, "mean_difference": 0.163, "mean_absolute_difference_as_percent_of_the_mean_size": 30.6, "mean_absolute_difference_in_changes_between_members_as_percent_of_their_mean_size": 26.7}, "RPBE against r²SCAN": {"on_each_member's_sign": {"agree": 3, "disagree": 0}, "on_each_pair's_order": {"agree": 2, "disagree": 0, "too_close_to_tell": 1}, "mean_difference": -0.107, "mean_absolute_difference_as_percent_of_the_mean_size": 20.0, "mean_absolute_difference_in_changes_between_members_as_percent_of_their_mean_size": 40.0}}}]}